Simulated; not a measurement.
{"formula": "V5Mo3", "space_group": "Cmmm", "property": "Bader charges", "method": {"name": "r²SCAN, with Bader's analysis of the density", "program": "our DFT code", "known_error": "In our tests on over 100 crystals, our DFT code's and VASP's mean charges of an element differed by 0.01 e in the median, and by about 0.3 e at most, in perchlorates, where our DFT code's match a calculation with all the electrons."}, "notes": ["Sites are numbered by element in the order of the structure's list, and are given only where an element's atoms differ by 0.05 e or more.", "A Bader charge is not an oxidation state: in a salt it's usually smaller, and in an alloy it also counts how the atoms share the space.", "Our own script averages the atoms' charges, and gives any maximum of the density on a bond between two like atoms of a non-metal or metalloid to those atoms.", "Electrons between the atoms, as in an electride, count as an atom's unless the density has a maximum there."], "values": {"mean_charges_e": {"V": 0.41, "Mo": -0.68}, "charges_of_unlike_sites_e": {"V1": 0.37, "V2": 0.46, "V3": 0.38, "Mo1": -0.54, "Mo2": -0.76}, "mean_basin_volumes_Å3": {"V": 11.9, "Mo": 17.7}}, "structure": {"cell": {"a": 8.413, "b": 8.798, "c": 3.046}, "sites": [["V", "2a", 0, 0, 0], ["V", "4e", 0.25, 0.25, 0], ["V", "4h", 0.2523, 0, 0.5], ["Mo", "2b", 0.5, 0, 0], ["Mo", "4j", 0, 0.2444, 0.5]], "relaxed_in": "r²SCAN", "starting_structure": "a calculated one from the Alexandria database"}, "ground_state": {"method": "r²SCAN", "program": "our DFT code", "energy_above_hull_meV_per_atom": 24, "magnetic_order": "none"}, "repeats": [{"of": "Bader's analysis", "report": ["The program critic2 divided VASP's r²SCAN density of our DFT code's structure among the atoms by Bader's method.", "Bader charges, in e, as each element's mean: V +0.38 and Mo −0.63.", "Where an element's atoms differ, their charges by site are: V1 +0.33, V2 +0.42, V3 +0.36, Mo1 −0.50 and Mo2 −0.69."]}], "notes_on_the_results": {"notes": ["The remaining notes are on the crystal's structure and ground state.", "Another structure of this formula, one from OQMD in space group P4/mmm, lies 12 meV per atom below the crystal."]}, "run_times": {"this_property": ["Our DFT code, r²SCAN single point with Bader charges (8 atoms, 768 k-points): 38 s on 4 vCPUs (AMD EPYC)."]}}